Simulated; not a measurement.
{"material": "amorphous Ge₃₄Te₃₇Se₂₉", "nominal_atomic_percent": {"Ge": 34.0, "Se": 29.0, "Te": 37.0}, "how_its_cells_were_made": "A learned potential (a NEP) cooled 6 melts of about 100 atoms (starting temperature 1200 K) at 0.7 K/ps, under 0.3 GPa, and another, PET-MAD, annealed them. VASP, in r²SCAN+rVV10 without spin, then relaxed each glass's atoms and volume at 0 K. The melts were cooled under a load, which was chosen to bring six trial glasses near their measured densities. So fast a quench leaves more disorder than a real glass has, and the composition may really crystallise or unmix.", "cell": "Number 4 of 6. One cell's values scatter about the glass's.", "atoms_in_the_cell": {"Ge": 34, "Se": 29, "Te": 37}, "structure": {"method": "A learned potential's quench, last relaxed in r²SCAN+rVV10 by our DFT code.", "cubic_cell_side_angstrom": 14.668, "positions_angstrom": {"Ge": [[12.4, 11.07, 2.36], [4.02, 0.57, 5.76], [1.85, 2.83, 3.2], [12.48, 13.68, 14.44], [0.83, 4.99, 0.64], [10.18, 10.81, 5.34], [5.82, 8.59, 10.75], [10.4, 1.18, 0.27], [7.07, 2.96, 4.87], [4.01, 10.83, 6.89], [12.11, 2.96, 9.46], [12.74, 3.52, 13.11], [9.78, 8.78, 2.34], [13.97, 6.71, 8.46], [1.07, 10.37, 4.67], [14.19, 0.26, 8.32], [4.69, 1.04, 12.23], [4.3, 7.57, 7.79], [12.48, 3.62, 7.09], [8.19, 11.83, 6.48], [5.76, 12.35, 3.42], [1.94, 12.15, 1.85], [8.58, 9.88, 12.36], [6.51, 10.72, 0.79], [14.57, 1.69, 0.52], [14.28, 8.33, 11.64], [7.13, 0.12, 9.6], [12.09, 8.4, 6.13], [7.09, 1.71, 13.98], [3.41, 0.41, 8.54], [10.7, 14.38, 8.37], [6.27, 4.32, 11.58], [6.09, 4.42, 7.61], [6.2, 7.37, 13.97]], "Se": [[6.71, 2.18, 7.13], [12.66, 13.34, 9.17], [11.89, 0.15, 1.81], [8.15, 7.5, 12.57], [10.3, 11.9, 3.21], [8.71, 10.82, 14.57], [14.59, 14.32, 13.68], [8.14, 3.58, 12.9], [9.84, 8.4, 5.12], [6.48, 10.16, 6.5], [12.2, 10.74, 6.59], [4.75, 2.16, 14.32], [2.21, 9.82, 2.58], [6.81, 10.8, 11.08], [14.58, 4.07, 2.69], [4.96, 9.43, 14.19], [10.13, 1.63, 9.61], [11.62, 7.07, 8.13], [1.68, 0.79, 2.05], [14.3, 2.0, 9.93], [6.55, 10.09, 3.11], [12.32, 11.34, 14.65], [10.74, 14.51, 13.01], [10.8, 3.44, 0.04], [14.54, 4.86, 7.04], [5.57, 12.89, 1.09], [8.23, 0.97, 1.25], [5.0, 2.61, 10.44], [0.31, 6.31, 10.56]], "Te": [[11.91, 8.11, 12.74], [0.96, 11.35, 13.65], [1.98, 2.36, 5.75], [7.76, 5.27, 9.5], [9.5, 6.32, 1.45], [7.42, 13.79, 4.95], [13.38, 1.36, 5.92], [1.49, 13.37, 7.76], [1.51, 8.64, 13.4], [5.12, 13.12, 8.96], [4.48, 5.81, 12.75], [14.16, 10.32, 10.08], [11.49, 4.87, 11.02], [7.03, 7.88, 8.29], [3.54, 9.43, 9.43], [2.44, 14.65, 11.45], [14.38, 7.87, 4.84], [3.77, 8.42, 5.43], [3.7, 5.11, 8.42], [14.27, 12.5, 3.45], [12.44, 8.52, 2.11], [6.84, 14.18, 12.38], [6.55, 5.49, 5.3], [3.96, 4.23, 2.46], [8.88, 12.6, 8.97], [5.34, 1.52, 3.52], [10.84, 0.0, 5.83], [13.19, 5.86, 14.46], [0.33, 8.92, 7.57], [9.47, 3.03, 3.82], [10.82, 10.15, 11.06], [6.8, 6.59, 1.72], [2.66, 6.55, 1.58], [1.66, 3.2, 13.63], [3.4, 12.85, 4.46], [10.46, 4.73, 5.79], [3.27, 12.11, 12.17]]}}, "density": {"method": "The volume that VASP's r²SCAN+rVV10 gave after the learned potential's quench.", "known_error": "It was about 4% under the measured density in 32 chalcogenide glasses and films.", "g_per_cm3": 4.99}, "thermal_conductivity": {"method": "Calculated by the harmonic theory of Allen and Feldman, in r²SCAN+rVV10 without spin, by our plane-wave PAW DFT code. That relaxed the cell's atoms again at its volume, to 0.003 eV/Å, and found its force constants by perturbation theory, at 300 eV and Γ. They were interpolated to 4×4×4 wavevectors. The long-ranged forces of the Born charges are left out in this cell, where the filled and empty levels at that k-point, which may be a defect's, lie within 0.5 eV, and the levels there are smeared by 0.05 eV. A mode's diffusivity sums its couplings to the others by the heat flux, and we gave that sum's delta function a Gaussian's standard deviation of 0.33 meV, which is four spacings of the lower half of the modes. The modes have Bose–Einstein statistics, and the structure is frozen at every temperature. Anharmonicity, the long free paths of sound waves, any electrons' heat and a film's interfaces are left out.", "known_error": "It usually reads low, and it failed its check on changes. For about 35 chalcogenide glasses and films at room temperature, it gave a median of about 0.75 of the measured value, and 0.6 to 1.15 for eight in ten. Most bulk selenides read about 0.7, as did Ge₂Sb₂Te₅, the best-measured film, while one laboratory's films and two Te-rich glasses mostly read high. It followed the changes among bulk Ge–Ga–Se glasses, but among like tellurides it did worse than assuming none. Other temperatures are unchecked, and many such glasses soften or crystallise below 600 K.", "at_300_k_w_per_m_k": 0.138, "along_x_y_and_z_at_300_k_w_per_m_k": [0.137, 0.143, 0.134], "by_temperature_w_per_m_k": {"100 K": 0.128, "150 K": 0.134, "200 K": 0.136, "250 K": 0.137, "300 K": 0.138, "400 K": 0.138, "500 K": 0.139, "600 K": 0.139}}, "run_times": ["r²SCAN+rVV10 relaxation, perturbation theory and Allen–Feldman sums in our DFT code (100 atoms): 1,004 s on 16 vCPUs (AMD EPYC)."]}